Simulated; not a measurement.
{"formula": "AgGaS2", "space_group": "I-42d", "property": "sound speeds, the Debye temperature, and rough estimates of the thermal conductivity", "method": {"name": "Christoffel's equation for sound, starting from the crystal as relaxed in vdW-DF2", "program": "VASP 6.6.1", "run_in": "vdW-DF2", "by_quantity": ["Debye temperature, longitudinal speed of sound, transverse speed of sound: vdW-DF2, from the elastic constants"], "in_general": "The elastic constants, from strained cells in the ground state's own method, give the speeds and the Debye temperature. Cahill's model gives the conductivity of a glass, and Slack's formula a rough one for the crystal, with no scattering calculated and the anharmonicity guessed from Poisson's ratio. In our test on 51 measured crystals, with r²SCAN's elastic constants, Slack's was typically off by a factor of 2.6, either way. The ground state's own program gives the stresses. Our own scripts fit the elastic constants to them, and apply the published formulas."}, "values": {"longitudinal_sound_speed_of_a_polycrystal_in_km/s": 4.18, "shear_sound_speed_of_a_polycrystal_in_km/s": 2.05, "Debye_mean_of_the_sound_speeds_in_km/s": 2.28, "highest_sound_speed_in_any_direction_in_km/s": 4.43, "lowest_sound_speed_in_any_direction_in_km/s": 1.6, "acoustic_impedance_of_a_polycrystal_in_MRayl": 17.4, "Debye_temperature_from_the_elastic_constants_in_K": 235, "least_lattice_thermal_conductivity_at_300_K_by_Cahill's_model_in_W/(m_K)": 0.52, "lattice_thermal_conductivity_at_300_K_by_Slack's_formula_in_W/(m_K)": 1.3}, "structure": {"cell": {"a": 5.982, "c": 10.78}, "sites": [["Ag", "4a", 0, 0, 0], ["Ga", "4b", 0, 0, 0.5], ["S", "8d", 0.2917, 0.25, 0.125]], "relaxed_in": "vdW-DF2", "starting_structure": "a measured one from the Crystallography Open Database"}, "notes_on_the_results": {"notes": ["Sound, from the elastic constants by VASP's vdW-DF2: in a polycrystal 4.18 km/s lengthwise and 2.05 in shear, from a bulk modulus of 49.5 GPa, a shear modulus of 17.5 GPa and a density of 4.16 g/cm³. Its acoustic impedance is 17.4 MRayl.", "The three waves' speeds in km/s are 4.04, 2.47 and 2.33 along a; 3.76, 2.33 and 2.33 along c. Over all directions they range from 1.60 to 4.43.", "Debye temperature: 235 K, from a mean speed of 2.28 km/s, which is over the single crystal's directions and weights the slowest waves most.", "Cahill's model gives 0.52 W/(m K) at 300 K for the conductivity that its lattice would have as a glass, which is roughly the least that it could have.", "Slack's formula gives 1.3 W/(m K) at 300 K, for 8 atoms in the primitive cell and a Grüneisen parameter of 2.06, which is only guessed from Poisson's ratio, 0.34. No scattering of phonons was calculated."]}, "run_times": {"this_calculation": ["The learned potential PET-OMat, finite-difference Hessian to precondition DFT's relaxation, 5 runs (8 atoms): 8 to 9 s each on 4 vCPUs (AMD EPYC), summing to 41 s.", "VASP, vdW-DF2 relaxation in a fixed cell for the elastic constants, 5 runs (8 atoms, 245 k-points): from 92 s (2 steps) to 12 min (6 steps) on 16 vCPUs, summing to 34 min.", "VASP, vdW-DF2 single point for the elastic constants (8 atoms, 245 k-points): 70 s on 16 vCPUs (AMD EPYC).", "Together these used 9.3 vCPU-hours."]}}